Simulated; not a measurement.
{"formula": "La2Pd3Ge5", "space_group": "Ibam", "property": "orbital make-up of the electronic states", "method": {"name": "r²SCAN, with Löwdin's projections of the states", "program": "our DFT code", "known_error": "In our tests on 61 crystals, our DFT code and VASP agreed within 0.05 eV on a centre and 1 point on a share nine times in ten, but another choice of orbitals often changes a share by 10 to 60% of itself, and typically moves a centre by 0.1 eV, or by 0.3 for an early metal's d and 0.7 for a metal's p."}, "notes": ["Our DFT code projects the states on free atoms' orbitals, made orthogonal by Löwdin's method, and our own script averages over energy, so counts and shares are approximate.", "A shell's centre is the mean energy of the middle 80% of its filled states, over all its element's atoms, and its marks are the means around their 10% and 90% points. Its count includes its share of the bonds, so a formally empty shell has one too.", "Energies are from the Fermi level, and states are counted down to −12 eV, or −17 for La 5d, Ge 4s and Ge 4p. A shell may have gaps between its marks, so its centre is a mean and needn't be a level. Weight in a distant band can pull a mark far out, and the centre too.", "Densities of states are of both spins, and are converged to about 5%, except beside narrow peaks and in dips. Those at the Fermi level are averaged over about 0.1 eV, so beside a steep edge they take in its tail.", "The rest of the states lies in shells that aren't named, such as most elements' outer s, or in no orbital, as between the atoms. Most metals' empty p shells aren't projected on, so their neighbours' counts and shares take in part of that weight.", "The d shell of La is wide enough to take in part of the neighbours' states, so its weight in the filled states and at the Fermi level can be too high.", "The f shell of La is empty in the free atom, so its count is mixed in from other states, and its weight in the filled states and at the Fermi level depends much on the projection."], "structure": {"cell": {"a": 10.229, "b": 12.24, "c": 6.252}, "sites": [["La", "8j", 0.2332, 0.3712, 0], ["Pd", "4a", 0, 0, 0.25], ["Pd", "8j", 0.1094, 0.6389, 0], ["Ge", "4b", 0.5, 0, 0.25], ["Ge", "8g", 0, 0.2273, 0.25], ["Ge", "8j", 0.1511, 0.1083, 0]], "relaxed_in": "r²SCAN", "starting_structure": "a calculated one from the Open Quantum Materials Database"}, "values": {"filled_shells": {"La 5d": {"electrons_per_atom": 2.2, "centre_eV": -2.8, "lower_mark_eV": -8.3, "upper_mark_eV": -0.5}, "La 4f": {"electrons_per_atom": 0.2, "centre_eV": -1.91, "lower_mark_eV": -5.7, "upper_mark_eV": -0.2}, "Pd 4d": {"electrons_per_atom": 9.2, "centre_eV": -3.84, "lower_mark_eV": -5.4, "upper_mark_eV": -2.1}, "Ge 4s": {"electrons_per_atom": 1.4, "centre_eV": -8.82, "lower_mark_eV": -11.3, "upper_mark_eV": -3.2}, "Ge 4p": {"electrons_per_atom": 2.7, "centre_eV": -3.38, "lower_mark_eV": -7.0, "upper_mark_eV": -0.8}}, "states_at_the_fermi_level_per_eV_per_atom": 0.36, "mean_states_per_eV_per_atom_in_ranges_from_the_fermi_level": {"−1.5 to 0 eV": 0.46, "−0.3 to 0 eV": 0.35, "0 to 0.3 eV": 0.34, "0 to 1.5 eV": 0.39}, "shares_at_the_fermi_level_percent": {"Ge 4p": 39, "Pd 4d": 21, "La 5d": 19, "Ge 4s": 9, "La 4f": 6, "the rest": 5}, "states_at_the_fermi_level_per_eV_per_atom_of_its_element": {"La 5d": 0.35, "La 4f": 0.11, "Pd 4d": 0.26, "Ge 4s": 0.067, "Ge 4p": 0.28}}, "ground_state": {"method": "r²SCAN", "program": "our DFT code", "energy_above_hull_meV_per_atom": 0, "magnetic_order": "none"}, "notes_on_the_results": {"notes": ["Within 1.5 eV of the Fermi level the density of states, per eV and atom and averaged over about 0.1 eV, is highest (0.78) at the upper end of that range. Within 1.5 eV of the Fermi level it is lowest (0.26) at +0.55 eV."]}, "run_times": {"this_property": ["Our DFT code, r²SCAN single point with density of states (20 atoms, 7×7×7 k-mesh, 12×12×12 k-mesh for the density of states): 1.8 min on 16 vCPUs (AMD EPYC)."]}}